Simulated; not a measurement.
{"material": "amorphous LaAlO₃", "defect": "interstitial O", "method": "These results are calculated by density functional theory, in the hybrid HSE06 unless a key names another functional. The film is modelled by 6 periodic cells, with no surface, which were chosen from 8 for a low energy and a wide gap. First the learned potential PET-MAD-S 1.6 quenched them from the melt at about 60 K/ps, with springs to keep hot anions from pairing. r²SCAN then aged each by keeping whichever of over 100 local disturbances lowered it, and r²SCAN+rVV10 relaxed it to zero stress. Plain r²SCAN then relaxed its atoms once more. Each site is a random hollow of a cell. The film only relaxes about the defect, and isn't melted or annealed with it. The search can move the defect by a bond or more, and to another place at each charge. Our plane-wave PAW DFT code relaxed each charge at fixed volume and spin, first in r²SCAN (500 eV) from distorted starts and from the neighbouring charges' structures, and then in HSE06 (450 eV) from the best of those, at the k-point (¼, ¼, ¼), with Γ too for the band edges. Spin–orbit coupling and zero-point motion are left out. Charged cells have Kumagai and Oba's correction, and vertical levels that of Gake et al., both in our own code, with the film's dielectric constants from perturbation theory in r²SCAN, at Γ in one to three of its cells.", "known_error": "In our tests, mostly on vacancies, H and main-group guests in oxides and nitrides, a site's thermodynamic level in HSE06 moved by 0.05 eV in VASP at the same structures (root mean square), by 0.2 in a cell four times as large, and by 0.2 with 60% more starts, which moved a mean of six sites by 0.1. Most hardly moved, and a few by 1 eV or more. Those starts moved HSE06's vertical levels by 0.4 eV, and formation energies in both HSE06 and r²SCAN by 0.2, apart from two sites in Si₃N₄. Where we compared them, HSE06's gaps of such cells lay from about 1.5 eV under measured ones (SiO₂ and AlN) to about 1 over (Nb₂O₅), so whether a level near an edge is in a real film's gap isn't settled.", "check_against_measurements": "In HSE06, eleven vertical levels in amorphous oxides were 0.9 eV from measured absorption, photoemission and detrapping energies (root mean square), which misses our bar of 0.6, though an absorption also has the attraction that these leave out. The error in a change was 1.2 eV, against 2.1 for predicting none. HSE06's thermodynamic levels in two silicate glasses failed against redox potentials in melts: under 80% of pairs were in order, and changes were worse than predicting none. A melt compensates each charge and these cells don't, and the errors follow the defect's charge, by about 1 eV for each unit.", "definitions": "A level is the Fermi level at which two relaxed charges are equal in energy, whatever barrier lies between them. A vertical level keeps the atoms of its first charge, and has no attraction between electron and hole. Each method's edges are its own highest filled and lowest empty levels of the same cell with nothing added. They can be tail states, and they and the film's own traps can lie on the miscoordinated atoms that a fast quench leaves. U is the level at which a charge gains an electron less that at which it loses one. It is given only at sites where every carrier is on or beside the defect, so its mean needn't be the difference of the mean levels. A carrier counts as spread if under about half of it lies in a sphere of 15 atoms' volume. So small a cell can't hold a shallow, hydrogen-like state. A state with no unpaired electron is spin-restricted. Each method has its own state of each charge, which is the lowest that it found, except that one with a spread carrier has to be 0.7 eV lower to count, and one with a carrier trapped elsewhere 0.5 eV. Charges that weren't tried can be lower, as the film itself can trap further carriers. A bond is any contact within 0.45 Å of the covalent radii's sum that no third atom bridges at over 80°. Formation energies have the Fermi level at the method's own valence edge, and exchange atoms with O₂ molecules. They leave out what the glass itself gained, where undoing the defect shows a gain. An atom's spin or share is that in its Voronoi cell.", "charges_tried": ["+1", "0", "−1", "−2"], "site": "4 of 6", "place_angstrom": [11.15, 10.3, 8.19], "the_host_cells_atoms_by_number_of_bonds_in_r2scan": {"Al": {"4": 18, "5": 3}, "La": {"5": 1, "6": 6, "7": 10, "8": 4}, "O": {"3": 24, "4": 37, "5": 2}}, "structure_before_relaxing_made_from_the_r2scan_host": {"lattice_angstrom": [[11.902, 0.351, 0.035], [0.346, 11.219, -0.423], [0.026, -0.409, 11.36]], "positions_angstrom": {"Al1": [9.3, 8.89, 8.03], "Al2": [11.75, 7.16, 7.25], "Al3": [11.86, 4.49, 6.2], "Al4": [4.35, 1.67, 6.8], "Al5": [8.43, 8.56, 0.82], "Al6": [2.98, 4.96, 9.39], "Al7": [7.0, 9.37, 9.69], "Al8": [3.85, 4.18, 2.3], "Al9": [6.9, 2.57, 5.66], "Al10": [3.5, 7.81, 3.26], "Al11": [11.81, 8.93, 9.89], "Al12": [4.44, 10.61, 8.64], "Al13": [4.52, 2.49, 10.44], "Al14": [7.47, 3.2, 0.11], "Al15": [6.92, 3.77, 2.6], "Al16": [9.24, 3.97, 4.76], "Al17": [11.14, 1.96, 3.05], "Al18": [2.06, 10.48, 10.51], "Al19": [3.44, 1.39, 0.8], "Al20": [4.9, 1.44, 3.65], "Al21": [9.99, 2.93, 9.36], "La22": [5.13, 9.78, 1.43], "La23": [1.77, 1.89, 4.65], "La24": [2.36, 7.33, 0.39], "La25": [8.06, 5.72, 7.54], "La26": [3.8, 4.68, 5.91], "La27": [9.76, 8.42, 4.97], "La28": [6.03, 10.13, 5.41], "La29": [9.62, 0.05, 11.1], "La30": [11.67, 9.86, 2.2], "La31": [1.97, 9.15, 6.77], "La32": [8.18, 0.57, 3.15], "La33": [9.5, 5.98, 2.02], "La34": [11.05, 5.88, 10.09], "La35": [6.25, 5.96, 11.46], "La36": [5.01, 7.25, 8.21], "La37": [10.38, 0.74, 6.16], "La38": [7.34, 1.38, 8.5], "La39": [1.22, 1.65, 8.37], "La40": [0.93, 6.02, 3.69], "La41": [6.2, 6.78, 4.0], "La42": [1.05, 3.59, 0.58], "O43": [6.67, 6.02, 9.24], "O44": [5.27, 9.36, 9.53], "O45": [6.36, 11.12, 3.05], "O46": [8.87, 2.27, 10.58], "O47": [7.46, 8.31, 5.11], "O48": [4.96, 0.54, 7.99], "O49": [7.23, 2.28, 1.58], "O50": [0.37, 2.91, 2.79], "O51": [3.19, 5.73, 7.82], "O52": [6.2, 2.88, 10.28], "O53": [7.64, 4.69, 0.99], "O54": [12.26, 10.57, 10.26], "O55": [4.11, 6.01, 10.33], "O56": [9.74, 10.0, 6.77], "O57": [2.66, 10.66, 8.82], "O58": [8.08, 4.72, 3.63], "O59": [3.86, 3.14, 0.79], "O60": [9.28, 10.05, 1.13], "O61": [11.23, 5.34, 0.81], "O62": [9.39, 4.5, 8.97], "O63": [1.52, 5.15, 10.35], "O64": [2.8, 2.41, 6.84], "O65": [12.05, 8.43, -0.02], "O66": [2.43, 5.17, 1.93], "O67": [9.97, 7.36, 7.38], "O68": [11.64, 3.03, 9.91], "O69": [3.3, 3.22, 9.47], "O70": [9.7, 1.56, 8.29], "O71": [3.51, 6.43, 4.32], "O72": [8.2, 3.64, 6.13], "O73": [6.38, 2.58, 3.97], "O74": [10.9, 7.7, 3.02], "O75": [7.8, 10.93, 9.62], "O76": [3.91, 0.74, 2.31], "O77": [11.94, 5.48, 7.62], "O78": [9.17, 7.18, 0.04], "O79": [2.93, 9.75, 0.13], "O80": [1.45, 4.36, 5.23], "O81": [5.48, 4.82, 2.44], "O82": [4.25, 0.88, 5.23], "O83": [11.83, 2.78, 6.47], "O84": [4.68, 8.94, 3.89], "O85": [0.63, 7.84, 8.44], "O86": [10.08, 10.42, 3.91], "O87": [5.85, 6.05, 6.28], "O88": [10.1, 9.11, 9.56], "O89": [4.31, 0.71, 10.6], "O90": [1.86, 8.15, 2.77], "O91": [4.45, 7.54, 1.73], "O92": [7.6, 8.51, 8.27], "O93": [3.75, 3.02, 3.64], "O94": [6.97, 8.97, -0.08], "O95": [0.71, -0.14, 6.87], "O96": [4.27, 9.36, 7.08], "O97": [5.56, 2.94, 6.74], "O98": [7.63, 7.64, 2.16], "O99": [1.78, 1.26, 0.33], "O100": [10.35, 1.06, 1.81], "O101": [12.06, 0.73, 3.94], "O102": [12.3, 7.82, 5.73], "O103": [7.41, 0.93, 6.06], "O104": [10.54, 5.09, 5.1], "O105": [9.74, 2.4, 4.11], "O106": [11.15, 10.3, 8.19]}}, "gap_in_hse06_ev": 5.37, "gap_in_r2scan_ev": 4.31, "levels": [{"charges": "+1/0", "above_valence_edge_in_hse06_ev": 0.9, "below_conduction_edge_in_hse06_ev": 4.47, "above_valence_edge_in_r2scan_ev": 0.19}, {"charges": "0/−1", "above_valence_edge_in_hse06_ev": 2.83, "below_conduction_edge_in_hse06_ev": 2.55, "above_valence_edge_in_r2scan_ev": 1.85}, {"charges": "−1/−2", "above_valence_edge_in_hse06_ev": 1.9, "below_conduction_edge_in_hse06_ev": 3.47, "above_valence_edge_in_r2scan_ev": 1.12}, {"charges": "0/−2", "above_valence_edge_in_hse06_ev": 2.36, "below_conduction_edge_in_hse06_ev": 3.01, "above_valence_edge_in_r2scan_ev": 1.49}], "vertical_levels": [{"from_charge": "+1", "to_charge": "0", "above_valence_edge_in_hse06_ev": 3.14, "below_conduction_edge_in_hse06_ev": 2.23}, {"from_charge": "−1", "to_charge": "−2", "above_valence_edge_in_hse06_ev": 4.2, "below_conduction_edge_in_hse06_ev": 1.17}], "u_by_charge_in_hse06_ev": {"0": 1.93, "−1": -0.92}, "gained_by_the_glass_itself_in_hse06_ev": 0.02, "gained_by_the_glass_itself_in_r2scan_ev": 0.02, "states_in_hse06": [{"charge": "+1", "unpaired_electrons": 1, "carriers": "on or beside the defect", "lowest_of_the_charges_tried_at_fermi_levels": "below 0.90 eV", "formation_energy_in_hse06_ev": -0.77, "formation_energy_in_r2scan_ev": -0.2, "correction_included_in_hse06_ev": 0.16, "bonds_of_the_added_O": "O at 1.31, La at 2.55, La at 2.71, La at 2.81 Å", "O_atoms_that_moved_over_1.2_angstrom_and_may_have_moved_the_defect": 1, "new_bonds_between_anions": ["O95–O106 at 1.31 Å"], "atoms_with_most_spin": [{"atom": "O95", "spin": 0.53, "from_the_added_atom_angstrom": 1.3, "bonds": "O at 1.31, La at 2.53, La at 2.78 Å"}, {"atom": "O106", "spin": 0.44}], "unpaired_electrons_tried_in_either_method": [1, 3], "starts": {"HSE06": 1, "r²SCAN": 20}, "largest_force_ev_per_angstrom": 0.036, "relaxed_positions_of_atoms_that_moved_over_0.15_angstrom": {"Al2": [11.65, 7.03, 7.21], "Al11": [11.88, 8.94, 9.75], "Al12": [4.49, 10.87, 8.9], "La31": [2.24, 8.42, 6.47], "La37": [10.14, 0.77, 6.16], "O44": [5.28, 9.43, 9.38], "O54": [12.31, 10.58, 10.12], "O57": [2.75, 10.83, 8.82], "O71": [3.25, 6.63, 4.56], "O83": [11.9, 2.62, 6.5], "O85": [0.62, 7.72, 8.33], "O89": [4.4, 0.83, 10.67], "O95": [1.61, -0.37, 6.26], "O96": [4.35, 8.88, 6.72], "O102": [12.2, 7.61, 5.66], "O106": [12.82, 10.95, 6.63]}}, {"charge": "0", "unpaired_electrons": 0, "carriers": "on or beside the defect", "lowest_of_the_charges_tried_at_fermi_levels": "above 0.90 eV and below 2.36 eV", "formation_energy_in_hse06_ev": 0.13, "formation_energy_in_r2scan_ev": -0.02, "bonds_of_the_added_O": "O at 1.46, La at 2.35, La at 2.45, La at 2.46 Å", "O_atoms_that_moved_over_1.2_angstrom_and_may_have_moved_the_defect": 1, "new_bonds_between_anions": ["O95–O106 at 1.46 Å"], "unpaired_electrons_tried_in_either_method": [0, 2], "starts": {"HSE06": 2, "r²SCAN": 25}, "largest_force_ev_per_angstrom": 0.029, "relaxed_positions_of_atoms_that_moved_over_0.15_angstrom": {"Al12": [4.49, 10.84, 8.93], "La31": [2.07, 8.99, 6.77], "La37": [10.18, 0.81, 6.14], "O44": [5.29, 9.39, 9.36], "O89": [4.37, 0.77, 10.74], "O95": [1.61, 0.01, 6.47], "O96": [4.27, 8.91, 6.7], "O106": [12.61, 11.27, 6.77]}}, {"charge": "−1", "unpaired_electrons": 1, "carriers": "on or beside the defect", "formation_energy_in_hse06_ev": 2.95, "formation_energy_in_r2scan_ev": 1.83, "correction_included_in_hse06_ev": 0.07, "bonds_of_the_added_O": "La at 2.27, La at 2.33, La at 2.39 Å", "O_atoms_that_moved_over_1.2_angstrom_and_may_have_moved_the_defect": 2, "atoms_with_most_spin": [{"atom": "O95", "spin": 0.59, "from_the_added_atom_angstrom": 2.2, "bonds": "La at 2.27, La at 2.46, La at 2.50 Å"}, {"atom": "O106", "spin": 0.42}], "other_minima": [{"uncorrected_energy_over_this_in_hse06_ev": 0.14, "unpaired_electrons": 1}], "unpaired_electrons_tried_in_either_method": [1], "starts": {"HSE06": 2, "r²SCAN": 24}, "largest_force_ev_per_angstrom": 0.025, "relaxed_positions_of_atoms_that_moved_over_0.15_angstrom": {"O56": [9.51, 10.03, 6.76], "O64": [2.86, 2.59, 6.81], "O70": [9.51, 1.71, 8.19], "O95": [1.89, 0.08, 6.35], "O106": [12.33, 11.21, 7.1]}}, {"charge": "−2", "unpaired_electrons": 0, "lowest_of_the_charges_tried_at_fermi_levels": "above 2.36 eV", "formation_energy_in_hse06_ev": 4.86, "formation_energy_in_r2scan_ev": 2.95, "correction_included_in_hse06_ev": 0.2, "bonds_of_the_added_O": "Al at 1.76, La at 2.44, La at 2.55, La at 2.66 Å", "O_atoms_that_moved_over_1.2_angstrom_and_may_have_moved_the_defect": 2, "other_minima": [{"uncorrected_energy_over_this_in_hse06_ev": 0.07, "unpaired_electrons": 0}, {"uncorrected_energy_over_this_in_hse06_ev": 0.16, "unpaired_electrons": 0}], "unpaired_electrons_tried_in_either_method": [0], "starts": {"HSE06": 3, "r²SCAN": 14}, "largest_force_ev_per_angstrom": 0.034, "relaxed_positions_of_atoms_that_moved_over_0.15_angstrom": {"Al1": [9.14, 8.96, 7.98], "Al2": [11.75, 7.21, 7.05], "Al4": [4.42, 1.67, 6.94], "Al5": [8.31, 8.55, 0.92], "Al6": [3.04, 4.84, 9.51], "Al7": [6.98, 9.22, 9.74], "Al8": [3.79, 4.5, 2.54], "Al10": [3.5, 7.66, 3.21], "Al11": [11.93, 9.74, 8.65], "Al12": [4.37, 10.3, 8.4], "Al13": [4.52, 2.31, 10.8], "Al14": [7.52, 3.05, 0.04], "Al19": [3.2, 1.57, 1.25], "La22": [4.96, 10.09, 1.02], "La23": [1.88, 1.77, 4.7], "La25": [8.19, 5.62, 7.77], "La27": [9.61, 8.41, 4.88], "La28": [5.82, 10.09, 5.28], "La29": [9.69, -0.14, 11.21], "La31": [2.07, 9.19, 6.01], "La33": [9.47, 5.9, 1.8], "La34": [11.16, 6.48, 10.12], "La36": [5.0, 7.05, 8.24], "La38": [7.44, 1.05, 8.4], "La39": [1.26, 1.39, 8.23], "La40": [0.72, 5.85, 3.57], "La42": [1.02, 3.66, 0.38], "O43": [6.63, 5.81, 9.31], "O45": [6.23, 11.19, 2.91], "O46": [8.94, 2.08, 10.54], "O47": [7.32, 8.41, 4.95], "O48": [4.97, 0.35, 7.99], "O50": [0.27, 2.98, 2.66], "O51": [3.3, 5.5, 7.91], "O52": [6.17, 2.56, 10.34], "O53": [7.65, 4.61, 0.84], "O54": [12.33, 10.68, 10.07], "O56": [9.05, 10.26, 6.86], "O57": [2.82, 10.82, 8.94], "O59": [3.75, 3.25, 1.08], "O60": [9.14, 10.04, 1.22], "O61": [11.26, 5.48, 0.6], "O62": [9.57, 4.63, 9.22], "O64": [2.94, 2.54, 6.98], "O65": [12.06, 8.49, 0.34], "O66": [2.31, 5.29, 1.85], "O67": [9.94, 7.53, 7.19], "O68": [11.71, 2.72, 9.82], "O69": [3.3, 3.1, 9.81], "O70": [9.51, 1.94, 8.04], "O71": [3.74, 6.02, 3.89], "O72": [8.17, 3.85, 6.03], "O74": [10.7, 7.59, 3.02], "O75": [7.91, 10.68, 9.67], "O76": [3.52, 0.8, 2.74], "O77": [11.82, 5.56, 7.51], "O78": [9.15, 7.34, -0.01], "O81": [5.54, 4.87, 2.3], "O82": [4.47, 1.02, 5.33], "O84": [4.31, 8.68, 4.34], "O85": [0.77, 7.89, 8.13], "O88": [10.33, 9.25, 9.22], "O89": [4.37, 0.61, 11.39], "O90": [1.82, 8.04, 2.93], "O91": [4.45, 7.8, 1.71], "O92": [7.61, 8.23, 8.44], "O93": [3.8, 3.17, 3.77], "O94": [6.85, 8.9, -0.01], "O95": [2.02, 0.06, 6.27], "O96": [4.19, 9.1, 7.1], "O97": [5.73, 2.85, 6.9], "O98": [7.63, 7.48, 2.17], "O99": [1.66, 1.3, 0.52], "O100": [10.38, 0.93, 1.88], "O102": [12.2, 7.79, 5.47], "O103": [7.61, 1.04, 5.82], "O106": [12.1, 10.78, 7.25]}}]}